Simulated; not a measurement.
{"formula": "SrScPd2Al", "space_group": "I-4m2", "property": "Bader charges", "method": {"name": "r²SCAN, with Bader's analysis of the density", "program": "our DFT code", "known_error": "In our tests on over 100 crystals, our DFT code's and VASP's mean charges of an element differed by 0.01 e in the median, and by about 0.3 e at most, in perchlorates, where our DFT code's match a calculation with all the electrons."}, "notes": ["A Bader charge is not an oxidation state: in a salt it's usually smaller, and in an alloy it also counts how the atoms share the space.", "Our own script averages the atoms' charges, and gives any maximum of the density on a bond between two like atoms of a non-metal or metalloid to those atoms.", "Electrons between the atoms, as in an electride, count as an atom's unless the density has a maximum there."], "structure": {"cell": {"a": 4.293, "c": 11.804}, "sites": [["Sr", "2a", 0, 0, 0], ["Sc", "2c", 0, 0.5, 0.25], ["Pd", "4e", 0, 0, 0.3822], ["Al", "2d", 0, 0.5, 0.75]], "relaxed_in": "r²SCAN", "starting_structure": "a calculated one from the Alexandria database"}, "values": {"mean_charges_e": {"Sr": 1.35, "Sc": 1.5, "Pd": -1.93, "Al": 1.01}, "mean_basin_volumes_Å3": {"Sr": 19.5, "Sc": 12.2, "Pd": 31.6, "Al": 13.9}}, "ground_state": {"method": "r²SCAN", "program": "our DFT code", "energy_above_hull_meV_per_atom": 67, "magnetic_order": "none"}, "run_times": {"this_property": ["Our DFT code, r²SCAN single point with Bader charges (5 atoms, 864 k-points): 20 s on 4 vCPUs (AMD EPYC)."]}}